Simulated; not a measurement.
{"formula": "Sr2FeN2", "space_group": "C2/m", "property": "electronic permittivity and Born charges", "method": {"name": "HSE06 perturbation theory, with the ions held, on the structure from r²SCAN, in its magnetic order", "program": "dft", "known_error": "In our tests of HSE06 on 15 magnetic insulators, beside four in which it gave no value or didn't finish, the electronic permittivity was typically 6% from the measured one, and no crystal's mean error was much over 10%, except in two compounds of Eu, whose values were 20 and 51% too high."}, "notes": ["The indices and the reflectance, at normal incidence, hold well below the gap and above the vibrations, and the polarisability is by Clausius and Mossotti's relation. A single permittivity is a mean over directions, and the single index and the reflectance follow from the mean electronic permittivity. The principal indices are listed lowest first, and the birefringence is their spread.", "Tensors have x along a and y in the plane of a and b, and a Born tensor is that of the atom at its site's listed position, with a row for each direction of the field. An element's sites are numbered in the structure's order.", "The structure's stability wasn't tested in HSE06.", "The remaining notes are on the crystal's structure and ground state.", "r²SCAN can choose the wrong magnetic order, or give one to a crystal that really has none.", "r²SCAN puts the magnetic metals Cr, Fe and Co too low in energy beside many of their compounds, so this crystal's energy above the hull may be too high."], "caution": "Some of these results are doubtful; see the notes after them.", "values": {"electronic_permittivity": 6.28, "refractive_index": 2.51, "principal_refractive_indices": [2.366, 2.442, 2.697], "birefringence": 0.331, "reflectance_below_the_gap": 0.185, "electronic_polarisability_Å3_per_formula_unit": 13.9, "electronic_permittivity_tensor": [[6.68, 0, 0.65], [0, 5.6, 0], [0.65, 0, 6.56]], "born_charges_e": [{"site": "Sr1", "mean": 2.47, "tensor": [[2.6, 0, 0.13], [0, 2.51, 0], [0.27, 0, 2.28]]}, {"site": "Sr2", "mean": 2.52, "tensor": [[2.3, 0, -0.21], [0, 2.59, 0], [-0.3, 0, 2.66]]}, {"site": "Fe", "mean": 0.12, "tensor": [[0.56, 0, 0.87], [0, -1.99, 0], [0.57, 0, 1.79]]}, {"site": "N1", "mean": -2.9, "tensor": [[-3.29, 0, -1.07], [0, -1.89, 0], [-0.85, 0, -3.52]]}, {"site": "N2", "mean": -2.2, "tensor": [[-2.18, 0, 0.28], [0, -1.22, 0], [0.31, 0, -3.21]]}]}, "structure": {"cell": {"a": 11.422, "b": 5.312, "c": 7.218, "beta": 123.26}, "sites": [["Sr", "4i", 0.0478, 0, 0.279], ["Sr", "4i", 0.3189, 0, 0.9066], ["Fe", "4i", 0.3738, 0, 0.3742], ["N", "4i", 0.1924, 0, 0.1182], ["N", "4i", 0.4808, 0, 0.6853]], "relaxed_in": "r²SCAN", "starting_structure": "a calculated one from the Alexandria database"}, "ground_state": {"method": "r²SCAN", "program": "dft", "energy_above_hull_meV_per_atom": 14, "magnetic_order": "antiferromagnetic"}, "notes_on_the_results": {"notes": ["Where the gap without exact exchange is narrow or closed, as it is here, HSE06's electronic permittivity can be far off.", "The remaining notes are on the crystal's structure and ground state.", "Without a U, the gap in r²SCAN of a compound with moments on an open d shell can be several times too narrow."]}, "run_times": {"this_property": ["HSE06 single point (20 atoms, 24 k-points, spin-polarised): 65 s on 16 vCPUs (Intel Xeon).", "HSE06 DFPT permittivity and Born charges with their ground state (20 atoms, 24 k-points, further k-points of its own for the field's response, spin-polarised): 15 min on 32 vCPUs (Intel Xeon).", "Together these used 8.5 vCPU-hours."]}}